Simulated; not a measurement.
{"formula": "HoRhGe", "space_group": "Pnma", "property": "optical response and colour of a metal", "method": {"name": "r²SCAN", "program": "our DFT code", "known_error": "In our tests on 21 metals, its reflectance near 633 nm missed the measured one by 4 percentage points in the median, but by 19 to 28 in copper, TiN and AuAl₂, and in an earlier test by 38 in VN."}, "notes": ["The spectrum is that of independent particles, without local fields or spin–orbit coupling. The free electrons' damping isn't calculated, but taken as 0.1 eV. The transitions between bands are smeared by 0.1 eV, and their lifetimes, which would smooth peaks and dips, are left out.", "A reflectance is a flat surface's at normal incidence, and the colour is that of its mirror reflection in daylight. They and ε are means over polarisations. The film is free-standing and has that mean ε, and the sunlight is AM1.5G. The sphere is far smaller than the wavelength, and a value for a range is a mean over photon energy. The dip is the lowest clear local minimum from 390 to 750 nm, and its place is only rough.", "The 4f electrons of Ho are held in the core, so every transition from or to them is missing.", "The lowest plasmon is taken as the first energy at which ε₁ rises through zero with an ε₂ under 2, or under 5 if that zero is sharp. The strongest peak of energy loss can lie far higher. Over 8 eV ε₁ often grazes zero, so the plasmon can be many eV wide, and another zero could have counted. Its energy hasn't been tested against measurement.", "The remaining notes are on the crystal's structure and ground state.", "Ho is calculated as trivalent, with its 4f electrons held in the core, so their moment and levels are left out. Its PAW file is pslibrary's, regenerated with an added f projector that was set by agreement with VASP."], "structure": {"cell": {"a": 6.877, "b": 4.278, "c": 7.493}, "sites": [["Ho", "4c", 0.0021, 0.25, 0.1964], ["Rh", "4c", 0.1549, 0.25, 0.5679], ["Ge", "4c", 0.2883, 0.25, 0.8953]], "relaxed_in": "r²SCAN", "starting_structure": "a calculated one from the Materials Project"}, "values": {"unscreened_plasma_energy_of_free_electrons_eV": 3.08, "least_unscreened_plasma_energy_over_polarisations_eV": 2.63, "polarisation_of_plasmon_and_onset": "along b", "lowest_plasmon_eV": 16.3, "interband_onset_eV": null, "reflectance_percent": {"450 nm": 43, "550 nm": 47, "633 nm": 42, "650 nm": 42}, "permittivity_at_633_nm": {"ε1": 5.8, "ε2": 13}, "dip_in_reflectance": {"wavelength_nm": 650, "reflectance_percent": 42}, "interband_ε2": {"0.5 eV": 37, "0.75 eV": 34, "1 eV": 30, "1.25 eV": 24, "1.5 eV": 19, "2 eV": 14, "3 eV": 12, "5 eV": 8.2}, "colour_CIELAB": {"L*": 73, "a*": -3, "b*": 3, "C*": 4}, "sunlight_absorbed_by_an_opaque_piece_percent": 50, "daylight_through_a_10_nm_film_percent": 29, "width_of_hyperbolic_range_eV": 0.0, "absorption_of_a_small_sphere_in_water_um2_per_um3": {"400 to 700 nm": 15, "700 to 1350 nm": 6.6}, "mean_interband_ε2_from_800_to_2500_nm": 28}, "ground_state": {"method": "r²SCAN", "program": "our DFT code", "energy_above_hull_meV_per_atom": 0, "magnetic_order_without_4f_moments": "none"}, "notes_on_the_results": {"notes": ["The free electrons' plasma energy is 3.08 eV (2.6 along a, 3.6 along b and 3.0 along c). The plasmon is given for light polarised along b, where the crystal conducts best. That polarisation's ε₁ first rises through zero at 0.67 eV, but with an ε₂ of 25 that is too damped to count as a plasmon. The lowest zero that is sharp, or has little loss, is the plasmon at 16.30 eV.", "For light polarised along b, the ε₂ of the transitions between bands is already over 1 at 0.3 eV, the lowest energy that is looked at, so no onset is given. A clear window, in which it stays under 1 just above the plasmon, is looked for only where the plasmon lies under 5 eV.", "At 633 nm, depending on the polarisation, it reflects 41% along a, 43% along b and 43% along c, a contrast of 2 points.", "The absorption of a small sphere of it in water has no strong, clear peak between 0.5 and 5 eV, but rises to 49 μm² per μm³ by 5 eV. The sphere's plasmon needs ε₁ near −3.5 and a small ε₂.", "From 5.45 eV to 6.43 eV, ε₁ is negative for one polarisation and positive for another, and that is the widest of several such stretches. But to count as hyperbolic it has to be larger in size than ε₂ in both, and no such range is 0.05 eV wide. Within that stretch it comes nearest at 5.85 eV, where ε is −0.53 + 7.6i along a, 0.62 + 9.1i along b and −0.20 + 7.1i along c."]}, "run_times": {"this_property": ["Our DFT code, r²SCAN single point with independent-particle optics (12 atoms, 280 k-points, 105 empty bands): 51 min on 4 vCPUs (AMD EPYC)."]}}